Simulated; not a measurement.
{"formula": "Co2Zr3B2N3", "space_group": "I4/mmm", "property": "orbital make-up of the electronic states", "method": {"name": "r²SCAN, with Löwdin's projections of the states", "program": "our DFT code", "known_error": "In our tests on 61 crystals, our DFT code and VASP agreed within 0.05 eV on a centre and 1 point on a share nine times in ten, but another choice of orbitals often changes a share by 10 to 60% of itself, and typically moves a centre by 0.1 eV, or by 0.3 for an early metal's d and 0.7 for a metal's p."}, "notes": ["Our DFT code projects the states on free atoms' orbitals, made orthogonal by Löwdin's method, and our own script averages over energy, so counts and shares are approximate.", "A shell's centre is the mean energy of the middle 80% of its filled states, over all its element's atoms, and its marks are the means around their 10% and 90% points. Its count includes its share of the bonds, so a formally empty shell has one too.", "What a shell has below the lowest energy that is counted, as in the 2s bands of N, O and F, is left out, so its count can be short.", "Energies are from the Fermi level, and states are counted down to −12 eV. A shell may have gaps between its marks, so its centre is a mean and needn't be a level. Weight in a distant band can pull a mark far out, and the centre too.", "Densities of states are of both spins, and are converged to about 5%, except beside narrow peaks and in dips. Those at the Fermi level are averaged over about 0.1 eV, so beside a steep edge they take in its tail.", "The rest of the states lies in shells that aren't named, such as most elements' outer s, or in no orbital, as between the atoms. Most metals' empty p shells aren't projected on, so their neighbours' counts and shares take in part of that weight.", "The remaining notes are on the crystal's structure and ground state.", "r²SCAN puts the magnetic metals Cr, Fe and Co too low in energy beside many of their compounds, so this crystal's energy above the hull may be too high."], "structure": {"cell": {"a": 3.333, "c": 19.081}, "sites": [["Co", "4d", 0, 0.5, 0.25], ["Zr", "2a", 0, 0, 0], ["Zr", "4e", 0, 0, 0.3689], ["B", "4e", 0, 0, 0.1911], ["N", "2b", 0, 0, 0.5], ["N", "4e", 0, 0, 0.1116]], "relaxed_in": "r²SCAN", "starting_structure": "a calculated one from the Alexandria database"}, "values": {"filled_shells": {"Co 3d": {"electrons_per_atom": 7.8, "centre_eV": -2.26, "lower_mark_eV": -4.9, "upper_mark_eV": -0.5}, "Zr 4d": {"electrons_per_atom": 2.5, "centre_eV": -4.06, "lower_mark_eV": -7.6, "upper_mark_eV": -0.6}, "B 2p": {"electrons_per_atom": 2.4, "centre_eV": -4.79, "lower_mark_eV": -7.4, "upper_mark_eV": -1.5}, "N 2p": {"electrons_per_atom": 4.1, "centre_eV": -5.37, "lower_mark_eV": -7.9, "upper_mark_eV": -2.8}}, "states_at_the_fermi_level_per_eV_per_atom": 0.42, "mean_states_per_eV_per_atom_in_ranges_from_the_fermi_level": {"−1.5 to 0 eV": 0.51, "−0.3 to 0 eV": 0.51, "0 to 0.3 eV": 0.31, "0 to 1.5 eV": 0.34}, "shares_at_the_fermi_level_percent": {"Co 3d": 45, "Zr 4d": 36, "N 2p": 8, "B 2p": 3, "the rest": 8}, "states_at_the_fermi_level_per_eV_per_atom_of_its_element": {"Co 3d": 0.95, "Zr 4d": 0.51, "B 2p": 0.072, "N 2p": 0.1}}, "ground_state": {"method": "r²SCAN", "program": "our DFT code", "energy_above_hull_meV_per_atom": 72, "magnetic_order": "none"}, "notes_on_the_results": {"notes": ["Within 1.5 eV of the Fermi level the density of states, per eV and atom and averaged over about 0.1 eV, is highest (0.66) at −1.15 eV. It stays above half of that from −1.43 to +0.08 eV. Within 1.5 eV of the Fermi level it is lowest (0.24) at +0.45 eV."]}, "run_times": {"this_property": ["Our DFT code, r²SCAN single point with density of states (10 atoms, 11×11×11 k-mesh, 20×20×20 k-mesh for the density of states): 19 s on 16 vCPUs (AMD EPYC)."]}}